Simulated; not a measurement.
{"title": "Ga dissolved in TiSi₂", "series": ["Ga in silicides, between the sites", "Ga in silicides, on a metal's site", "Ga in silicides, on a non-metal's site", "Guests in TiSi₂, between the sites", "Guests in TiSi₂, on the Si site", "Guests in TiSi₂, on the Ti site"], "method": "Plane-wave PAW DFT in our DFT code, in a neutral periodic cell of the ideal crystal, of fixed size, at 0 K, with no zero-point energy or spin–orbit coupling. The learned potential PET-OMat-S 1.0 proposed starting structures, and gives none of the values. r²SCAN relaxed them with quicker settings: a 2×2×2 k-mesh, a smearing of 0.2 eV, coarser grids, larger cores for a host's late metals, and plane waves that fade out around 390 eV. r²SCAN's energies are single points at those structures, on a 6×6×5 mesh (interpolated from a coarser one) with that cutoff at 390 eV and a search for lower electronic and magnetic states, and are extrapolated from a smearing of 0.1 eV to none. PBEsol, RPBE and optB86b-vdW gave single points on the coarse mesh, with spin only where r²SCAN has moments and with those structures stretched to each one's own lattice, and take r²SCAN's correction for the mesh.", "definitions": "A solution energy is that of putting one guest atom in the crystal, and is positive where that costs energy. The guest comes from orthorhombic (α) Ga. A removed host atom goes to a reservoir at either of two limits. Each is where the host meets that pure element (hexagonal close-packed Ti; diamond-cubic Si) or, if that comes first, where the other element's vacancies cost nothing. Each method has its own limits, which are named as in r²SCAN. These are outer bounds, which ignore antisites, the host's other compounds and any that the guest would form. A relaxation volume is by how much the defect would swell the crystal at a fixed shape (which the bulk modulus also assumes), from the cell's pressure. The strain energy is roughly what that swelling would take off the solution energy, and hasn't been taken off. A route's highest saddle includes the making of any vacancy, and so is its activation energy in equilibrium, along its easiest direction. Routes and sites that aren't listed aren't compared, and may be lower.", "known_errors": "These solution energies haven't been checked against measurements. Interstitials' barriers in compounds haven't been checked against measurements. In compounds, activation energies were on average 51% off the measured ones, and 9 of 10 were too high. That misses our mark for the values. In tests, a final mesh 1.6 times as dense moved 9 solution energies by 0.03 eV on average (0.9% of their size, and 0.06 eV at most). Cells of twice the size moved 15 solution energies by 0.05 eV on average (1.4% of their size, and 0.19 eV at most). VASP in our DFT code's place moved 9 solution energies by 0.01 eV on average (0.3% of their size, and 0.03 eV at most).", "host": {"name": "TiSi₂", "structure": "the C54 phase", "space_group": "Fddd (70)", "r²SCAN lattice constants, Å": [4.779, 8.227, 8.523], "r²SCAN bulk modulus, GPa": 151, "supercell": "96 sites, at least 11.85 Å from their images", "formation energy, eV per atom": {"r²SCAN": -0.53, "PBEsol": -0.67, "RPBE": -0.52, "optB86b-vdW": -0.55}, "r²SCAN mean Bader charges, e": {"Ti": 1.25, "Si": -0.62}, "r²SCAN chemical potentials, in eV from the pure elements'": {"Ti-rich": {"Ti": 0.0, "Si": -0.79}, "Si-rich": {"Ti": -1.59, "Si": 0.0}}}, "sites": {"on the Ti site": {"solution energy, eV": {"against pure Ti": {"r²SCAN": 4.11, "PBEsol": 3.84, "RPBE": 3.77, "optB86b-vdW": 3.84}, "Ti-rich": {"r²SCAN": 4.11, "PBEsol": 3.84, "RPBE": 3.77, "optB86b-vdW": 3.84}, "Si-rich": {"r²SCAN": 2.52, "PBEsol": 1.84, "RPBE": 2.22, "optB86b-vdW": 2.19}}, "agreement": "r²SCAN, PBEsol, RPBE and optB86b-vdW put its value against pure Ti from 3.77 to 4.11 eV, a spread of 8% of r²SCAN's value.", "in r²SCAN": {"guest's nearest atoms' distances, Å": {"Si": [2.63, 2.63, 2.64, 2.64, 2.88, 2.88, 2.88, 2.89, 2.94, 2.94], "Ti": [3.18, 3.18, 3.18, 3.19]}, "guest's Bader charge, e": 0.24, "guest's Bader volume, Å³": 14.4, "guest's moment, μB": 0.0, "relaxation volume, Å³": 3.5, "those distances in the perfect crystal, Å": {"Si": [2.55, 2.55, 2.55, 2.55, 2.74, 2.74, 2.74, 2.74, 2.78, 2.78], "Ti": [3.19, 3.19, 3.19, 3.19]}, "guest's distance from the site, Å": 0.01, "largest move of a host atom, Å": 0.16, "strain energy of the fixed cell, eV": 0.0, "atoms around the guest (x y z from it, Å)": "Si 1.22 0.80 -2.19; Si -1.23 -0.80 -2.19; Si 1.21 -0.80 2.20; Si -1.22 0.79 2.20; Si 2.50 -1.42 -0.04; Si 2.50 1.42 0.05; Si -2.51 1.42 -0.04; Si -2.51 -1.42 0.05; Si 0.00 2.94 0.00; Si -0.01 -2.94 0.01; Ti 1.17 -2.06 -2.12; Ti -1.18 2.05 -2.12; Ti 1.17 2.06 2.13; Ti -1.18 -2.06 2.13"}}, "on the Si site": {"solution energy, eV": {"against pure Si": {"r²SCAN": 0.47, "PBEsol": 0.65, "RPBE": 0.52, "optB86b-vdW": 0.51}, "Ti-rich": {"r²SCAN": -0.32, "PBEsol": -0.36, "RPBE": -0.25, "optB86b-vdW": -0.32}, "Si-rich": {"r²SCAN": 0.47, "PBEsol": 0.65, "RPBE": 0.52, "optB86b-vdW": 0.51}}, "agreement": "r²SCAN, PBEsol, RPBE and optB86b-vdW put its value against pure Si from 0.47 to 0.65 eV, a spread of 38% of r²SCAN's value.", "in r²SCAN": {"guest's nearest atoms' distances, Å": {"Si": [2.56, 2.56, 2.73, 2.75, 2.75, 3.16, 3.16, 3.18, 3.19], "Ti": [2.59, 2.59, 2.78, 2.78, 2.8]}, "guest's Bader charge, e": -0.28, "guest's Bader volume, Å³": 14.9, "guest's moment, μB": 0.0, "relaxation volume, Å³": 3.7, "those distances in the perfect crystal, Å": {"Si": [2.52, 2.52, 2.67, 2.79, 2.79, 3.19, 3.19, 3.19, 3.19], "Ti": [2.55, 2.55, 2.74, 2.74, 2.78]}, "guest's distance from the site, Å": 0.03, "largest move of a host atom, Å": 0.05, "strain energy of the fixed cell, eV": 0.0, "atoms around the guest (x y z from it, Å)": "Si -1.21 0.66 2.15; Si 1.21 0.66 -2.16; Ti 1.21 -0.70 2.18; Ti -1.21 -0.70 -2.18; Si 0.00 2.73 0.00; Si -2.37 -1.40 -0.01; Si 2.37 -1.40 0.01; Ti -2.42 1.38 0.00; Ti 2.41 1.39 0.00; Ti 0.00 -2.80 0.00; Si -1.18 -2.02 2.12; Si 1.19 -2.02 -2.12; Si -1.18 2.06 -2.12; Si 1.18 2.06 2.12"}}, "added, as an interstitial": {"solution energy, eV": {"r²SCAN": 2.71, "PBEsol": 2.88, "RPBE": 2.76, "optB86b-vdW": 2.72}, "agreement": "r²SCAN, PBEsol, RPBE and optB86b-vdW put it from 2.71 to 2.88 eV, a spread of 6% of r²SCAN's value.", "in r²SCAN": {"form": "The guest is on a site of Si, 0.19 Å from its centre. Empty or shared site: Si (3.4 Å from the guest). An atom of Si (2.5 Å from the guest) lies off the sites, 2.25 Å from an atom of Si. An atom of Si (4.0 Å from the guest) lies off the sites, 2.22 Å from an atom of Si.", "guest's nearest atoms' distances, Å": {"Si": [2.46, 2.53, 2.71, 2.74, 2.84, 2.99, 3.14, 3.17], "Ti": [2.51, 2.62, 2.68, 2.83, 2.88]}, "guest's moment, μB": 0.0, "relaxation volume, Å³": 21.4, "atoms around the guest (x y z from it, Å)": "Si -0.28 1.80 1.65; Ti 1.25 -0.56 -2.09; Si -1.20 0.84 -2.06; Ti -1.18 -0.60 2.26; Ti 0.02 -2.68 0.09; Si -2.37 -1.30 0.09; Si 2.42 -1.28 0.07; Ti -2.38 1.51 0.16; Si 1.48 0.59 2.35; Ti 2.44 1.53 0.10; Si -1.15 -1.87 -2.03; Si 0.20 3.13 -0.11; Si 1.22 -1.93 2.20; Si 1.24 2.16 -2.07", "strain energy of the fixed cell, eV": 0.16}}}, "compared": {"Ti-rich": {"lowest of these sites": {"r²SCAN": "Si site", "PBEsol": "Si site", "RPBE": "Si site", "optB86b-vdW": "Si site"}, "each route's highest saddle over the guest on its lowest site, eV": {"as an interstitial": {"r²SCAN": 3.54, "PBEsol": 3.7, "RPBE": 3.44, "optB86b-vdW": 3.5}, "by Si vacancies": {"r²SCAN": 2.19, "PBEsol": 2.52, "RPBE": 2.09, "optB86b-vdW": 2.21}}, "lowest of these routes": {"r²SCAN": "by Si vacancies", "PBEsol": "by Si vacancies", "RPBE": "by Si vacancies", "optB86b-vdW": "by Si vacancies"}}, "Si-rich": {"lowest of these sites": {"r²SCAN": "Si site", "PBEsol": "Si site", "RPBE": "Si site", "optB86b-vdW": "Si site"}, "each route's highest saddle over the guest on its lowest site, eV": {"as an interstitial": {"r²SCAN": 2.74, "PBEsol": 2.69, "RPBE": 2.67, "optB86b-vdW": 2.67}, "by Si vacancies": {"r²SCAN": 2.98, "PBEsol": 3.52, "RPBE": 2.87, "optB86b-vdW": 3.03}}, "lowest of these routes": {"r²SCAN": "as an interstitial", "PBEsol": "as an interstitial", "RPBE": "as an interstitial", "optB86b-vdW": "as an interstitial"}}}, "run_times": ["r²SCAN relaxation of the perfect supercell, in our DFT code (96 atoms): 31 s on 16 vCPUs (AMD EPYC).", "r²SCAN single points at the full cutoff, on the fine mesh with a search for lower electronic states, and on the coarse mesh, in our DFT code, 11 runs (96 to 97 atoms): 273 to 878 s each on 16 vCPUs (AMD EPYC, Intel Xeon).", "single points in PBEsol, RPBE, optB86b-vdW, in our DFT code, 4 runs (96 to 97 atoms): 50 to 673 s each on 8 vCPUs (AMD EPYC, Intel Xeon).", "relaxations of a reference crystal or molecule in each functional, in our DFT code, 8 runs (2 to 8 atoms): 5 to 217 s each on 8 vCPUs (AMD EPYC, Intel Xeon).", "a search for single sites' forms with the learned potential PET-OMat-S 1.0, which only proposes structures, 2 runs (96 atoms): 52 to 65 s each on 4 vCPUs (AMD EPYC).", "r²SCAN relaxations of one site, in our DFT code, 2 runs (96 atoms): 57 to 64 s each on 8 vCPUs (AMD EPYC, Intel Xeon).", "a search for forms and paths with the learned potential PET-OMat-S 1.0, which only proposes structures (97 atoms): 646 s on 8 vCPUs (Intel Xeon).", "a stretch of the search for the lowest path, which is many r²SCAN relaxations and elastic bands, in our DFT code, 3 runs (97 atoms): 2,284 to 2,951 s each on 16 vCPUs (AMD EPYC, Intel Xeon)."]}